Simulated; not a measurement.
{"formula": "BaMn2(PO4)2", "space_group": "R-3", "property": "phonon spectrum", "method": {"name": "harmonic phonons by finite displacements in r²SCAN+U", "program": "The DFT code for the forces and phonopy 4.13 for the interpolation, with our own scripts for the force constants and sums", "known_error": "In our tests of r²SCAN on magnetic insulators, mostly with a U, the highest optical frequency at Γ, without any longitudinal shift, was typically 1% from the measured one and at worst 35% (17 crystals), and the entropy, which lacks the spins' part, up to 22% too low (4)."}, "notes": ["The force constants are from frozen waves at 4 distinct wavevectors, on a superlattice that is at least 9 Å across.", "The LO–TO splitting is from Born charges and ε∞ found by perturbation theory with PBEsol+U, on the crystal as relaxed in PBEsol+U, with a U of 3.9 eV on Mn, so the longitudinal modes and the highest frequency are less sure than the rest.", "On a superlattice under 10 Å across the displacements may be off by 5% or more, since it has few of the long waves on which they rest.", "The sums over the modes are given whether or not the crystal survives to each temperature, and leave out anharmonicity, thermal expansion and the spins' part.", "An instability between the calculated wavevectors could be missed, as could a weak one to a uniform strain.", "The Debye temperature is that of a Debye spectrum with the same mean frequency, and can lie far from the usual one, which rests on the sound waves.", "The dispersion's lines are in the reciprocal axes of the conventional cell, and run from Γ up to the wave that doubles the primitive cell. A point with * is interpolated, which is least sure for the lowest branches, and can make a real mode imaginary. At ζ = 0 the longitudinal modes have their shift for that direction. On a superlattice under 10 Å across, a low mode with * can be off by half or more, as one was in our test of HfVGe.", "Wavevectors q are in the reciprocal axes of the conventional cell.", "The remaining notes are on the crystal's structure and ground state.", "In our tests on oxides of divalent Mn or Ni, the gap in r²SCAN with a U was mostly too narrow, by up to 1.8 eV.", "r²SCAN+U can choose the wrong magnetic order, or give one to a crystal that really has none."], "values": {"has_imaginary_modes": false, "highest_frequency_cm-1": 1174, "optical_frequencies_at_gamma_cm-1": [83, 83, 101, 118, 167, 167, 172, 172, 184, 184, 222, 222, 246, 246, 251, 275, 319, 365, 415, 415, 442, 442, 506, 558, 575, 575, 582, 582, 919, 938, 938, 940, 940, 940, 1097, 1170], "frequencies_at_zone_boundary_cm-1": {"q = (0, 0, 3/2)": [58, 58, 63, 63, 70, 104, 122, 134, 134, 172, 172, 208, 208, 236, 236, 238, 238, 256, 318, 320, 368, 406, 406, 448, 448, 537, 558, 578, 578, 580, 580, 934, 938, 938, 939, 939, 940, 1169, 1174], "q = (0, 1/2, 1)": [68, 72, 91, 110, 117, 129, 137, 155, 164, 172, 183, 210, 212, 221, 225, 227, 241, 252, 267, 290, 316, 422, 432, 447, 453, 505, 551, 582, 582, 587, 595, 921, 924, 956, 956, 968, 1040, 1113, 1117], "q = (1/2, 0, 1/2)": [69, 75, 86, 105, 106, 132, 133, 142, 177, 181, 194, 201, 210, 214, 221, 238, 244, 253, 262, 290, 317, 414, 436, 449, 455, 504, 550, 582, 584, 587, 593, 920, 926, 956, 957, 963, 1046, 1106, 1122]}, "dispersion_cm-1": {"(ζ, 0, 0)": {"ζ = 0": [0, 0, 0, 83, 92, 101, 118, 167, 167, 172, 177, 184, 184, 222, 246, 246, 251, 275, 307, 319, 365, 415, 415, 442, 444, 506, 558, 575, 582, 582, 593, 919, 938, 940, 940, 940, 1038, 1097, 1170], "ζ = 3/4*": [54, 64, 85, 91, 93, 118, 135, 145, 154, 180, 190, 199, 208, 225, 226, 243, 249, 262, 274, 300, 340, 413, 424, 449, 454, 504, 552, 578, 582, 583, 600, 922, 927, 944, 949, 959, 1011, 1130, 1146], "ζ = 3/2": [68, 72, 91, 110, 117, 129, 137, 155, 164, 172, 183, 210, 212, 221, 225, 227, 241, 252, 267, 290, 316, 422, 432, 447, 453, 505, 551, 582, 582, 587, 595, 921, 924, 956, 956, 968, 1040, 1113, 1117]}, "(ζ, ζ, 0)": {"ζ = 0": [0, 0, 0, 83, 92, 101, 118, 167, 167, 172, 177, 184, 184, 222, 246, 246, 251, 275, 307, 319, 365, 415, 415, 442, 444, 506, 558, 575, 582, 582, 593, 919, 938, 940, 940, 940, 1038, 1097, 1170], "ζ = 1/3*": [74, 84, 85, 95, 107, 120, 145, 152, 169, 189, 195, 200, 210, 222, 227, 230, 232, 245, 255, 302, 307, 424, 430, 450, 453, 505, 550, 575, 581, 590, 596, 923, 925, 954, 955, 1009, 1012, 1107, 1116], "ζ = 1/2": [68, 72, 91, 110, 117, 129, 137, 155, 164, 172, 183, 210, 212, 221, 225, 227, 241, 252, 267, 290, 316, 422, 432, 447, 453, 505, 551, 582, 582, 587, 595, 921, 924, 956, 956, 968, 1040, 1113, 1117]}, "(0, 0, ζ)": {"ζ = 0": [0, 0, 0, 83, 83, 118, 140, 167, 167, 172, 172, 184, 184, 222, 222, 246, 246, 251, 318, 319, 368, 415, 415, 442, 442, 534, 558, 575, 575, 582, 582, 934, 938, 938, 940, 940, 940, 1166, 1170], "ζ = 3/4*": [32, 32, 42, 78, 78, 117, 129, 146, 146, 173, 173, 201, 201, 226, 226, 244, 244, 254, 318, 319, 368, 411, 411, 445, 445, 536, 558, 576, 576, 581, 581, 934, 938, 938, 940, 940, 940, 1167, 1172], "ζ = 3/2": [58, 58, 63, 63, 70, 104, 122, 134, 134, 172, 172, 208, 208, 236, 236, 238, 238, 256, 318, 320, 368, 406, 406, 448, 448, 537, 558, 578, 578, 580, 580, 934, 938, 938, 939, 939, 940, 1169, 1174]}}, "density_of_states": {"bin_width_cm-1": 100, "percent_of_modes": [10, 19, 20, 4, 10, 15, 0, 0, 0, 13, 2, 5]}, "mean_frequency_cm-1": 435, "mean_frequency_by_element_cm-1": {"Ba": 83, "Mn": 191, "P": 635, "O": 490}, "debye_temperature_of_the_mean_frequency_K": 835, "widest_gap_cm-1": 314, "branch_groups": [{"branches": 21, "range_cm-1": [0, 368], "kinetic_energy_percent": {"O": 48, "Mn": 28, "Ba": 14}}, {"branches": 2, "range_cm-1": [406, 436], "kinetic_energy_percent": {"O": 97}}, {"branches": 2, "range_cm-1": [442, 455], "kinetic_energy_percent": {"O": 97}}, {"branches": 1, "range_cm-1": [503, 537], "kinetic_energy_percent": {"O": 76, "P": 24}}, {"branches": 1, "range_cm-1": [550, 558], "kinetic_energy_percent": {"O": 82, "P": 17}}, {"branches": 4, "range_cm-1": [575, 605], "kinetic_energy_percent": {"O": 75, "P": 24}}, {"branches": 6, "range_cm-1": [919, 1047], "kinetic_energy_percent": {"O": 71, "P": 29}}, {"branches": 2, "range_cm-1": [1097, 1174], "kinetic_energy_percent": {"O": 58, "P": 42}}], "zero_point_energy_meV_per_atom": 81.0, "vibrational_free_energy_meV_per_atom": {"50 K": 81, "100 K": 79, "200 K": 69, "298 K": 53, "600 K": -31, "1000 K": -195}, "vibrational_entropy_J_per_K_mol_atoms": {"50 K": 1.6, "100 K": 5.4, "200 K": 13.1, "298 K": 19.3, "600 K": 33.3, "1000 K": 45.0}, "isochoric_heat_capacity_J_per_K_mol_atoms": {"50 K": 3.3, "100 K": 8.1, "200 K": 14.0, "298 K": 17.4, "600 K": 22.1, "1000 K": 23.8}, "isochoric_specific_heat_at_298_K_J_per_g_K": 0.517, "mean_on_site_force_constant_N_per_m": {"Ba": 67, "Mn": 144, "P": 985, "O": 315}, "rms_displacement_along_one_axis_at_298_K_Å": {"Ba": 0.099, "Mn": 0.087, "P": 0.071, "O": 0.093}, "rms_displacement_along_one_axis_at_0_K_Å": {"Ba": 0.04, "Mn": 0.045, "P": 0.04, "O": 0.058}, "rms_displacement_by_axis_at_298_K_Å": {"Ba": {"c": 0.1, "perpendicular to c": 0.098}, "Mn": {"c": 0.103, "perpendicular to c": 0.077}, "P": {"c": 0.081, "perpendicular to c": 0.066}, "O": {"c": 0.102, "perpendicular to c": 0.089}}}, "structure": {"cell": {"a": 4.981, "c": 22.998}, "sites": [["Ba", "3a", 0, 0, 0], ["Mn", "6c", 0, 0, 0.1739], ["P", "6c", 0, 0, 0.4222], ["O", "6c", 0, 0, 0.3565], ["O", "18f", 0.0207, 0.3045, 0.555]], "relaxed_in": "r²SCAN+U (U = 1.7 eV on Mn)", "starting_structure": "a calculated one, made by putting other elements into a structure from the Materials Project or the Crystallography Open Database and relaxing it with the learned potential PET-OMat"}, "ground_state": {"method": "r²SCAN+U", "program": "dft", "energy_above_hull_meV_per_atom": 0, "magnetic_order": "antiferromagnetic"}, "notes_on_the_results": {"notes": ["The optical frequencies at Γ are without the shift of the longitudinal modes, which takes none above the highest.", "The zone's boundary is listed only where a wave doubles the cell. The softest mode there has 89% of its kinetic energy on Ba, and moves the atoms mostly perpendicular to c. Ba moves furthest.", "The forces are those of its calculated antiferromagnetic order at 0 K."]}, "run_times": {"this_property": ["r²SCAN+U single point (13 atoms, 128 k-points, spin-polarised): 39 s on 4 vCPUs (AMD EPYC).", "r²SCAN+U single point, 63 runs (spin-polarised): from 12 s (13 atoms, 128 k-points) to 35 s (26 atoms, 64 k-points) on 16 vCPUs (AMD EPYC), summing to 27 min.", "PBEsol+U single point, 2 runs (13 atoms, spin-polarised): 12 s (64 k-points) and 34 s (256 k-points) on 4 vCPUs (AMD EPYC).", "PBEsol+U relaxation (13 atoms, 64 k-points, spin-polarised, 6 steps): 20 s on 4 vCPUs (AMD EPYC).", "PBEsol+U single point with band energies (13 atoms, 256 k-points, bands at 79 k-points, spin-polarised): 17 s on 16 vCPUs (AMD EPYC).", "PBEsol+U single point with band energies (13 atoms, 256 k-points, bands at 22 k-points, spin-polarised): 42 s on 4 vCPUs (AMD EPYC).", "PBEsol+U DFPT permittivity and Born charges with their ground state (13 atoms, 64 k-points, further k-points of its own for the field's response, spin-polarised): 22 s on 16 vCPUs (AMD EPYC).", "phonopy, phonon spectrum and thermal properties from given force constants (13 atoms): 15 s on 4 vCPUs (Intel Xeon).", "phonopy, phonon density of states from given force constants (13 atoms): 8 s on 4 vCPUs (Intel Xeon).", "phonopy, phonon dispersion from given force constants (13 atoms): 1 s on 4 vCPUs (Intel Xeon).", "Together these used 7.7 vCPU-hours."]}}